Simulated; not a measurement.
{"formula": "La4C2Cl5", "space_group": "Immm", "property": "electric field gradients and quadrupole couplings", "method": {"name": "r²SCAN+rVV10", "program": "dft", "known_error": "In our tests on 74 crystals, 83 quadrupole couplings of various elements lay typically 10% from the measured ones, and within 25% four times in five, though small ones can be far off."}, "notes": ["The gradients are for atoms at rest. Vzz is the tensor's principal value of largest size. A coupling is the size of eQVzz/h, for the isotope's tabulated quadrupole moment Q (Stone, IAEA, INDC(NDS)-0833, 2021). A site's number counts its element's sites in the structure's order."], "caution": "Some of these results are doubtful; see the notes after them.", "values": {"sites": {"La1": {"Vzz_1e21_V_per_m2": -4.64, "asymmetry": 0.32, "isotope": "139La", "quadrupole_coupling_size_MHz": 23.1, "highest_NQR_line_MHz": 4.9}, "La2": {"Vzz_1e21_V_per_m2": 12.1, "asymmetry": 0.71, "isotope": "139La", "quadrupole_coupling_size_MHz": 60.4, "highest_NQR_line_MHz": 12.2}, "C": {"Vzz_1e21_V_per_m2": -2.01, "asymmetry": 0.24}, "Cl1": {"Vzz_1e21_V_per_m2": -5.01, "asymmetry": 0.04, "Vzz_axis": "along c", "isotope": "35Cl", "quadrupole_coupling_size_MHz": 9.9, "highest_NQR_line_MHz": 4.95}, "Cl2": {"Vzz_1e21_V_per_m2": 1.84, "asymmetry": 0.45, "Vzz_axis": "at 44° to its shortest bond (to La)", "isotope": "35Cl", "quadrupole_coupling_size_MHz": 3.63, "highest_NQR_line_MHz": 1.88}}}, "structure": {"cell": {"a": 3.931, "b": 7.931, "c": 17.285}, "sites": [["La", "4g", 0, 0.286, 0], ["La", "4i", 0, 0, 0.3255], ["C", "4i", 0, 0, 0.4588], ["Cl", "2b", 0, 0.5, 0.5], ["Cl", "8l", 0, 0.2226, 0.1681]], "relaxed_in": "r²SCAN+rVV10", "starting_structure": "a calculated one from the Materials Project"}, "ground_state": {"method": "r²SCAN+rVV10", "program": "dft", "energy_above_hull_meV_per_atom": 0, "magnetic_order": "none"}, "notes_on_the_results": {"notes": ["By Löwdin's projections, Cl1's p orbital along the axis of Vzz holds 1.89 electrons, and the two across it 1.77 each on average; Cl2's p orbital along the axis of Vzz holds 1.78 electrons, and the two across it 1.82 each on average. These counts move charge from anions to cations, so they compare only between sites with like neighbours, and to about 0.03 electron. In our tests an imbalance of under 0.2 electron followed the gradient poorly.", "At La1, La2 and C, a coarser mesh of k-points may change the gradient by up to a quarter, or by 0.04 × 10²¹ V/m² where it is small.", "The remaining notes are on the crystal's structure and ground state.", "Learned potentials relaxed some other structures of this formula and put them higher, and DFT didn't calculate them, so one may still be lower."]}, "run_times": {"this_property": ["r²SCAN+rVV10 single point with electric field gradients, 2 runs (11 atoms): 12 s (400 k-points) and 16 s (784 k-points) on 16 vCPUs (AMD EPYC).", "r²SCAN+rVV10 single point (11 atoms, 400 k-points): 16 s on 16 vCPUs (AMD EPYC).", "Together these used 12 vCPU-minutes."]}}